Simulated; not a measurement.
{"formula": "LaNiC", "space_group": "P4_2/mmc", "property": "optical response and colour of a metal", "method": {"name": "r²SCAN", "program": "dft", "known_error": "In our tests on 21 metals, its reflectance near 633 nm missed the measured one by 4 percentage points in the median, but by 19 to 28 in copper, TiN and AuAl₂, and in an earlier test by 38 in VN."}, "notes": ["The spectrum is that of independent particles, without local fields or spin–orbit coupling. The free electrons' damping isn't calculated, but taken as 0.1 eV. The transitions between bands are smeared by 0.1 eV, and their lifetimes, which would smooth peaks and dips, are left out.", "A reflectance is a flat surface's at normal incidence, and the colour is that of its mirror reflection in daylight. They and ε are means over polarisations. The film is free-standing and has that mean ε, and the sunlight is AM1.5G. The sphere is far smaller than the wavelength, and a value for a range is a mean over photon energy. The dip is the lowest clear local minimum from 390 to 750 nm, and its place is only rough.", "r²SCAN misplaces the f levels of La, so the transitions from or to them are unreliable.", "The lowest plasmon is taken as the first energy at which ε₁ rises through zero with an ε₂ under 2, or under 5 if that zero is sharp. The strongest peak of energy loss can lie far higher. Over 8 eV ε₁ often grazes zero, so the plasmon can be many eV wide, and another zero could have counted. Its energy hasn't been tested against measurement."], "structure": {"cell": {"a": 3.679, "c": 7.662}, "sites": [["La", "2e", 0, 0, 0.25], ["Ni", "2b", 0.5, 0.5, 0], ["C", "2c", 0, 0.5, 0]], "relaxed_in": "r²SCAN", "starting_structure": "a guess, made by putting other elements into a known structure and scaling its cell"}, "values": {"unscreened_plasma_energy_of_free_electrons_eV": 3.43, "least_unscreened_plasma_energy_over_polarisations_eV": 1.53, "polarisation_of_plasmon_and_onset": "across c", "lowest_plasmon_eV": 12.87, "interband_onset_eV": null, "reflectance_percent": {"450 nm": 42, "550 nm": 45, "633 nm": 42, "650 nm": 42}, "permittivity_at_633_nm": {"ε1": 3.6, "ε2": 12}, "dip_in_reflectance": {"wavelength_nm": 600, "reflectance_percent": 41}, "interband_ε2": {"0.5 eV": 11, "0.75 eV": 21, "1 eV": 27, "1.25 eV": 18, "1.5 eV": 15, "2 eV": 12, "3 eV": 10, "5 eV": 5.5}, "colour_CIELAB": {"L*": 72, "a*": -5, "b*": 1, "C*": 5}, "sunlight_absorbed_by_an_opaque_piece_percent": 51, "daylight_through_a_10_nm_film_percent": 32, "width_of_hyperbolic_range_eV": 0.21, "absorption_of_a_small_sphere_in_water_um2_per_um3": {"400 to 700 nm": 18, "700 to 1350 nm": 7.2}, "mean_interband_ε2_from_800_to_2500_nm": 20}, "ground_state": {"method": "r²SCAN", "program": "dft", "energy_above_hull_meV_per_atom": 0, "magnetic_order": "none"}, "notes_on_the_results": {"notes": ["The free electrons' plasma energy is 3.43 eV (4.1 across c and 1.5 along c). The plasmon is given for light polarised across c, where the crystal conducts best. That polarisation's ε₁ first rises through zero at 0.78 eV, but with an ε₂ of 27 that is too damped to count as a plasmon. The lowest zero that is sharp, or has little loss, is the plasmon at 12.87 eV.", "Up to 8 eV, the mean ε₂ of the transitions between bands has local peaks of 27 at 1.0 eV and 15 at 2.4 eV. For light polarised across c, the ε₂ of the transitions between bands is already over 1 at 0.3 eV, the lowest energy that is looked at, so no onset is given. A clear window, in which it stays under 1 just above the plasmon, is looked for only where the plasmon lies under 5 eV.", "At 633 nm, depending on the polarisation, it reflects 43% across c and 40% along c, a contrast of 3 points.", "The absorption of a small sphere of it in water has no strong, clear peak between 0.5 and 5 eV, but rises to 65 μm² per μm³ by 5 eV. The sphere's plasmon needs ε₁ near −3.5 and a small ε₂.", "From 0.32 eV to 0.53 eV the crystal is hyperbolic: ε₁ is negative for one polarisation and positive for another, and in both larger in size than ε₂. The loss matters least at 0.40 eV, where ε is −67 + 34i across c and 19 + 9.2i along c. Its lower end is set by the positive ε₁, and just beyond it ε is 9.2 + 11i along c. Its upper end is set by the negative ε₁, and just beyond it ε is −23 + 24i across c."]}, "run_times": {"this_property": ["r²SCAN single point with independent-particle optics (6 atoms, 576 k-points, 100 bands, k·p interpolation between the k-points): 64 s on 4 vCPUs (AMD EPYC)."]}}